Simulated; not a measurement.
{"formula": "Mg15ZnO16", "space_group": "P4/mmm", "property": "spin–orbit splittings at the band edges", "method": {"name": "r²SCAN with spin–orbit coupling", "program": "dft", "known_error": "In our tests on 11 semiconductors with no atom heavier than tellurium, r²SCAN's split-off energies were typically 5% under the measured ones (in Carrier and Wei, arXiv:cond-mat/0403409), while its gaps are usually too narrow, and its spin splittings have had only one test against measurement (Sakano et al., arXiv:1205.3005)."}, "notes": ["The bands, and so the gap, were made self-consistent with spin–orbit coupling, with no atom moved.", "The crystal has an inversion, which with time reversal keeps every level twofold, so no band's spins are split.", "But for a few atoms, the crystal's cell is nearly 16 copies of a smaller one. The smaller cell's bands and phonon branches are folded into this one's zone, so a gap may be direct, or a state or mode lie at Γ, only by that folding.", "Coordinates of k are in the reciprocal axes of the conventional cell.", "The remaining notes are on the crystal's structure and ground state.", "The gap in r²SCAN is typically 20 to 30% too narrow, by our tests."], "structure": {"cell": {"a": 5.952, "c": 8.418}, "sites": [["Mg", "1a", 0, 0, 0], ["Mg", "1b", 0, 0, 0.5], ["Mg", "1c", 0.5, 0.5, 0], ["Mg", "2e", 0, 0.5, 0.5], ["Mg", "2f", 0, 0.5, 0], ["Mg", "8r", 0.25, 0.25, 0.2501], ["Zn", "1d", 0.5, 0.5, 0.5], ["O", "2g", 0, 0, 0.2497], ["O", "2h", 0.5, 0.5, 0.2471], ["O", "4i", 0, 0.5, 0.2504], ["O", "4j", 0.2499, 0.2499, 0], ["O", "4k", 0.2474, 0.2474, 0.5]], "relaxed_in": "r²SCAN", "starting_structure": "a guess, made by putting other elements into another crystal's structure, and relaxing or resizing it with learned potentials"}, "values": {"r²SCAN_gap_without_the_coupling_eV": 5.03, "r²SCAN_gap_with_the_coupling_eV": 5.03, "valence_top_at": "near k = (0, 0, 0.34)", "conduction_bottom_at": "Γ", "valence_spin_splitting_meV": 0, "valence_spin_splitting_coefficient_α_eV_Å": 0, "conduction_spin_splitting_meV": 0, "conduction_spin_splitting_coefficient_α_eV_Å": 0}, "ground_state": {"method": "r²SCAN", "program": "dft", "energy_above_hull_meV_per_atom": 6, "magnetic_order": "none"}, "notes_on_the_results": {"notes": ["Without the coupling, neither edge is a threefold level that lies clear of the other bands, so no split-off energy is given."]}, "run_times": {"this_property": ["r²SCAN+SOC single point with band energies (32 atoms, 36 k-points, with a search for the band edges): 10 min on 16 vCPUs (AMD EPYC)."]}}